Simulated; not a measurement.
{"formula": "SrSF", "space_group": "Cmce", "property": "lattice thermal conductivity", "of": {"temperature_K": 300}, "method": {"name": "the phonons' Boltzmann equation with three-phonon, four-phonon and isotope scattering, and wave-like tunnelling between branches, on forces from r²SCAN", "program": "The DFT code, phono3py 4.13 and FourPhonon 1.3, with our own scripts for the force constants", "known_error": "In our test of r²SCAN near 300 K on 44 crystals that are bonded in three dimensions, it lay typically 13% above single crystals' measured values and 50% above polycrystals', and one in ten was off by a factor of 2."}, "notes": ["The crystal is taken as perfectly ordered, and any mixing of its elements on one kind of site, as in a solid solution, would usually lower the conductivity, and greatly if their masses differ widely.", "The conductivity is a mean over directions, for the perfect lattice as it is at 0 K, whether or not that survives to this temperature.", "The force constants were fitted to the forces in 118 randomly displaced supercells, with Born charges found by perturbation theory with r²SCAN.", "The strongest bonds set the cubic forces' share, which says little of a loosely held atom.", "The carriers' medians are weighted by the heat that each mode carries, and that of the free path needn't be the product of the other two. These medians follow whichever modes still carry the heat, so more scattering can raise them.", "Branches are counted from the lowest at each wavevector.", "The phonons' mesh has 810 wavevectors, and a listed mode's share of the heat is that of all its equivalent wavevectors together. The modes nearest Γ also stand for the longer waves that the mesh misses, so their shares, and those of the lowest frequencies, depend on the mesh.", "Tunnelling between branches is in the conductivity, and is left out of the shares of the heat and of the medians.", "Wavevectors q are in the reciprocal axes of the conventional cell.", "The remaining notes are on the crystal's structure and ground state.", "The gap in r²SCAN is typically 20 to 30% too narrow, by our tests."], "structure": {"cell": {"a": 13.201, "b": 6.047, "c": 6.042}, "sites": [["Sr", "8d", 0.1489, 0, 0], ["S", "8f", 0, 0.1234, 0.3766], ["F", "8e", 0.25, 0.2573, 0.25]], "relaxed_in": "r²SCAN", "starting_structure": "a calculated one from the Alexandria database"}, "values": {"conductivity_W_per_m_K": 3.6, "conductivity_by_axis_W_per_m_K": {"a": 3.0, "b": 3.9, "c": 4.0}, "isotopically_pure_conductivity_W_per_m_K": 3.6, "conductivity_in_100_nm_grains_W_per_m_K": 2.6, "conductivity_by_axis_within_one_100_nm_grain_W_per_m_K": {"a": 1.9, "b": 2.9, "c": 2.9}, "frequency_below_which_heat_is_carried_in_100_nm_grains_cm-1": {"50%": 75, "90%": 190}, "percent_of_heat_by_the_lowest_three_branches_in_100_nm_grains": 58, "lattice_thermal_diffusivity_mm2_per_s": 1.9, "isochoric_heat_capacity_MJ_per_m3_K": 1.89, "heat_carriers": {"median_free_path_nm": 21, "median_speed_km_per_s": 2.6, "median_lifetime_ps": 6.9, "percent_of_heat_capacity_that_carries_half_the_heat": 0.96}, "frequency_below_which_heat_is_carried_cm-1": {"50%": 55, "90%": 156}, "percent_of_heat_by_frequency_cm-1": {"0 to 25": 19, "25 to 50": 27, "50 to 75": 19, "75 to 100": 10, "100 to 125": 10, "125 to 150": 4, "150 to 175": 4, "175 to 200": 1, "200 to 225": 2, "over 225": 4}, "percent_of_heat_by_branch": {"1": 23, "2": 18, "3": 29, "4": 2, "5": 2, "6": 2, "7 to 36": 23}, "modes_that_carry_the_most_heat": [{"branch": 3, "at": "q = (1/5, 0, 0)", "equivalent_wavevectors": 2, "frequency_cm-1": 25, "speed_km_per_s": 4.9, "lifetime_ps": 120, "percent_of_heat": 5.5}, {"branch": 3, "at": "q = (0, 0, 1/9)", "equivalent_wavevectors": 2, "frequency_cm-1": 31, "speed_km_per_s": 5.0, "lifetime_ps": 60, "percent_of_heat": 3.7}, {"branch": 3, "at": "q = (0, 1/9, 0)", "equivalent_wavevectors": 2, "frequency_cm-1": 31, "speed_km_per_s": 5.0, "lifetime_ps": 58, "percent_of_heat": 3.6}, {"branch": 1, "at": "q = (1/5, 0, 1/9)", "equivalent_wavevectors": 4, "frequency_cm-1": 21, "speed_km_per_s": 2.6, "lifetime_ps": 120, "percent_of_heat": 3.1}, {"branch": 1, "at": "q = (1/5, 1/9, 0)", "equivalent_wavevectors": 4, "frequency_cm-1": 21, "speed_km_per_s": 2.6, "lifetime_ps": 110, "percent_of_heat": 2.9}, {"branch": 3, "at": "q = (0, 1/9, 1/9)", "equivalent_wavevectors": 4, "frequency_cm-1": 48, "speed_km_per_s": 5.3, "lifetime_ps": 16, "percent_of_heat": 1.9}, {"branch": 1, "at": "q = (0, 1/9, 1/9)", "equivalent_wavevectors": 4, "frequency_cm-1": 21, "speed_km_per_s": 2.4, "lifetime_ps": 67, "percent_of_heat": 1.6}, {"branch": 2, "at": "q = (0, 1/9, 0)", "equivalent_wavevectors": 2, "frequency_cm-1": 22, "speed_km_per_s": 3.5, "lifetime_ps": 50, "percent_of_heat": 1.5}], "heat_capacity_weighted_anharmonic_linewidth_percent_of_frequency": 2.2, "cubic_forces_at_classical_thermal_displacements_percent_of_harmonic": 22, "four_phonon_percent_of_heat_carrying_phonons_scattering": 7, "tunnelling_percent_of_conductivity": 7}, "ground_state": {"method": "r²SCAN", "program": "dft", "energy_above_hull_meV_per_atom": 13, "magnetic_order": "none"}, "notes_on_the_results": {"notes": ["The conductivity would be 8% higher without four-phonon scattering, and unchanged in the relaxation-time approximation.", "Our own correction for the longest sound waves, which phono3py's mesh samples poorly, gives 12% of the conductivity.", "The grains' walls are taken to scatter every phonon. The conductivity in grains includes 0.25 W/(m K) of tunnelling, which was calculated again with the walls' scattering added to the modes' widths. The values by axis within one grain include tunnelling.", "Tunnelling isn't calculated again for the mean values without four-phonon scattering and with one isotope of each element, but is held at 0.25 W/(m K).", "By the fitted force constants, the lowest optical mode at Γ is 97 cm⁻¹, with 57% of its kinetic energy on Sr and 41% on S; and the lowest mode of the waves that double the cell, at the zone-boundary point q = (1, 0, 0), is 55 cm⁻¹, moving the atoms mostly along c, with 78% of its kinetic energy on Sr and 19% on F. A mode can be low because its atoms are heavy, so these shares needn't show which atom is held most loosely.", "A separate calculation of its harmonic spectrum, by frozen waves, found no imaginary mode at its own wavevectors."]}, "run_times": {"this_property": ["Drawing of randomly displaced supercells: 2 s on 4 vCPUs (AMD EPYC).", "r²SCAN single point, 54 runs: from 7 s to 15 s (both of those: 60 atoms, 4 k-points) on 16 vCPUs (AMD EPYC), summing to 8.4 min.", "r²SCAN single point, 68 runs: from 6 s (36 atoms, 4 k-points) to 24 s (48 atoms, 4 k-points) on 4 vCPUs (AMD EPYC), summing to 18 min.", "r²SCAN DFPT permittivity and Born charges with their ground state (12 atoms, 64 k-points, further k-points of its own for the field's response): 26 s on 16 vCPUs (AMD EPYC).", "phono3py and FourPhonon, phonon Boltzmann transport with three-phonon scattering and randomly sampled four-phonon processes, after a fit of force constants to given forces (12 atoms, 810 three-phonon q-points): 4.2 min on 16 vCPUs (AMD EPYC).", "Together these used 4.7 vCPU-hours."]}}